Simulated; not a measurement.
{"formula": "SrNi2Ge", "space_group": "P6_3/mmc", "property": "surface energy and work function", "of": {"face": "(1 0 -1 0)", "termination": "half a plane of Ge, with SrNi2 at 1.18 Å beneath it as cut"}, "method": {"name": "r²SCAN on a slab", "program": "dft", "known_error": "In our r²SCAN tests, work functions were 0.2 eV too low on average and up to 0.7 (37 faces of 16 crystals), and five elements' mean surface energies within 21% of measurement; compounds' are untested."}, "notes": ["The slab has no spin, so any moment that Ni would take up at the face is left out.", "The surface stress is rough: in our test on one face of a metal, it went from 0.8 to 1.9 N/m with the mesh and the thickness.", "The cut leaves half of one plane on each side, and a face that ends in a whole plane can have very different values.", "The cut breaks 14.0 Ni–Ge (2.39 Å), 14.0 Sr–Ge (3.53 Å), 9.3 Sr–Ni (3.28 Å) and 4.7 Ni–Ni (2.46 Å) bonds per nm², for the two new faces together.", "The slab is bare and stoichiometric. A learned potential (PET-OMat) chose its cut and starting positions, from which r²SCAN relaxed it. A reconstruction may have been missed, and no other thickness was tried."], "structure": {"cell": {"a": 4.096, "c": 10.477}, "sites": [["Sr", "2c", "1/3", "2/3", 0.25], ["Ni", "4f", "1/3", "2/3", 0.5325], ["Ge", "2a", 0, 0, 0]], "relaxed_in": "r²SCAN", "starting_structure": "a calculated one from the Materials Project", "slab": {"atoms": 24, "thickness_A": 10.6, "surface_cell": {"a": 4.1, "b": 10.48, "gamma": 90.0}}}, "values": {"surface_energy_J_per_m2": 1.39, "work_function_eV": 3.83, "tensile_surface_stress_averaged_over_directions_N_per_m": 0.1, "outer_atoms_move_out_from_slab_middle_A": {"Ge": -0.26}}, "ground_state": {"method": "r²SCAN", "program": "dft", "energy_above_hull_meV_per_atom": 1, "magnetic_order": "none"}, "notes_on_the_results": {"notes": ["Another cut of this face gives 1.41 J/m², as the mean of its two sides."]}, "run_times": {"this_property": ["The learned potential PET-OMat, first guess at the structure, which DFT may not use (8 atoms): 8 s on 4 vCPUs (Intel Xeon).", "The learned potential PET-OMat, screening and relaxations of candidate slabs, 3 runs (at most 112 atoms): from 41 s (1 face) to 3.9 min (14 faces) on 16 vCPUs, summing to 5.4 min.", "r²SCAN relaxation in a fixed cell, 2 runs (cell with vacuum): 17 s (8 atoms, 81 k-points, 4 steps) and 80 s (16 atoms, 54 k-points, 5 steps) on 4 vCPUs.", "r²SCAN relaxation in a fixed cell, 4 runs (cell with vacuum): from 48 s (24 atoms, 36 k-points, 5 steps) to 2.9 min (64 atoms, 18 k-points, 5 steps) on 16 vCPUs (AMD EPYC), summing to 7.6 min.", "r²SCAN single point, 6 runs: from 12 s (8 atoms, 1,372 k-points) to 2.3 min (8 atoms, 1,400 k-points) on 4 vCPUs, summing to 8.9 min.", "r²SCAN single point, 5 runs: from 64 s (24 atoms, 84 k-points, cell with vacuum) to 2.9 min (64 atoms, 42 k-points, cell with vacuum) on 16 vCPUs (AMD EPYC), summing to 10 min.", "Together these used 6.9 vCPU-hours.", "These runs were for 6 cuts of its faces together."]}}